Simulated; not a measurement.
{"formula": "La5YP6", "space_group": "C2/m", "property": "plasma frequency and Fermi velocity", "method": {"name": "r²SCAN+rVV10", "program": "The DFT code and BoltzTraP2 26.3.1", "known_error": "In our tests on 28 metals, its plasma frequencies missed the measured ones by 13% in the median and were mostly too high, most of all in the magnets Fe and FeSn, at 1.7 and 2.6 times the measured."}, "notes": ["BoltzTraP2 interpolated the bands from 4578 irreducible k-points. The sums over the Fermi surface are at 300 K, without spin–orbit coupling. The plasma frequency is Drude's, unscreened. All electrons are taken to have one mean free path λ, which isn't calculated. Correlations that make electrons heavier are left out."], "caution": "Some of these results are doubtful; see the notes after them.", "structure": {"cell": {"a": 7.336, "b": 12.705, "c": 7.335, "beta": 109.48}, "sites": [["La", "2a", 0, 0, 0], ["La", "4g", 0, 0.3326, 0], ["La", "4h", 0, 0.1664, 0.5], ["Y", "2d", 0, 0.5, 0.5], ["P", "4i", 0.2566, 0, 0.7458], ["P", "8j", 0.2445, 0.3372, 0.7452]], "relaxed_in": "r²SCAN+rVV10", "starting_structure": "a calculated one from the Alexandria database"}, "values": {"plasma_frequency_eV": 0.43, "rms_fermi_velocity_1e5_m_per_s": 2.94, "resistivity_times_mean_free_path_1e-16_ohm_m2": 853, "lowest_plasma_frequency_eV": 0.43, "highest_plasma_frequency_eV": 0.44, "resistivity_times_mean_free_path_along_best_axis_1e-16_ohm_m2": 839, "resistivity_times_mean_free_path_along_worst_axis_1e-16_ohm_m2": 864}, "ground_state": {"method": "r²SCAN+rVV10", "program": "dft", "energy_above_hull_meV_per_atom": 15, "magnetic_order": "none"}, "notes_on_the_results": {"notes": ["The plasma frequency is 0.44 eV at 11° from [101] and 0.43 across that direction, with a root mean square of 0.43. On their own k-mesh, these sums have 0.022 states per eV and atom at the Fermi level.", "The resistivity times λ is 839 × 10⁻¹⁶ Ω m² at 9° from [101], 856 along b and 864 at 9° from [10−1], with a harmonic mean of 853.", "In this method it has few carriers, whose number rests on a slight overlap of the bands, so these figures are only rough.", "The remaining notes are on the crystal's structure and ground state.", "The ground state's bands, in r²SCAN+rVV10, touch or overlap only slightly, and that functional can close a real gap."]}, "run_times": {"this_property": ["r²SCAN+rVV10 single point with band energies, 11 runs (12 atoms, 135 k-points): from 14 s (bands at 88 k-points) to 83 s (bands at 1,526 k-points) on 16 vCPUs (AMD EPYC), summing to 7.4 min.", "BoltzTraP2, band interpolation and Boltzmann transport, 4 runs (12 atoms): from 2 s (5 bands, 88 irreducible k-points) to 12 s (6 bands, 1,550 irreducible k-points) on 4 vCPUs (AMD EPYC), summing to 21 s.", "BoltzTraP2, band interpolation and Boltzmann transport (12 atoms, 6 bands, 4,578 irreducible k-points): 44 s on 32 vCPUs (Intel Xeon).", "Together these used 2.4 vCPU-hours."]}}